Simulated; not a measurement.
{"formula": "SrAu2SnSe4", "space_group": "I222", "property": "dielectric response", "method": {"name": "r²SCAN perturbation theory for the field, and r²SCAN+rVV10 finite displacements for the vibrations, at 0 K", "program": "dft", "known_error": "In our tests against measurements, in r²SCAN, electronic permittivities over 5, in transition metals' compounds, were typically 16% too high (12 crystals), and static ones under 20 in those compounds were 13% off (10, mostly measured at room temperature)."}, "notes": ["In our tests on crystals that have gaps under 1.5 eV and no Pb or Bi, the electronic permittivity was up to 40% off.", "The indices and the reflectance, at normal incidence, hold well below the gap and above the vibrations, and the polarisability is by Clausius and Mossotti's relation. A single permittivity is a mean over directions, and the single index and the reflectance follow from the mean electronic permittivity. The principal indices are listed lowest first, and the birefringence is their spread.", "Tensors have x along a and y in the plane of a and b, and a Born tensor is that of the atom at its site's listed position, with a row for each direction of the field.", "The listed frequencies are harmonic, at Γ and transverse, with each degenerate set given once. Stability away from Γ wasn't calculated.", "The static permittivity is for a cell that keeps its shape, so it leaves out any part from a piezoelectric strain.", "The values leave out spin–orbit coupling."], "caution": "Some of these results are doubtful; see the notes after them.", "values": {"static_permittivity": 15.0, "electronic_permittivity": 7.54, "ionic_permittivity": 7.45, "refractive_index": 2.75, "principal_refractive_indices": [2.468, 2.769, 2.977], "birefringence": 0.509, "reflectance_below_the_gap": 0.217, "electronic_polarisability_Å3_per_formula_unit": 36.2, "static_permittivity_tensor": [[15.3, 0, 0], [0, 9.33, 0], [0, 0, 20.3]], "electronic_permittivity_tensor": [[8.87, 0, 0], [0, 6.09, 0], [0, 0, 7.67]], "born_charges_e": [{"site": "Sr", "mean": 2.73, "tensor": [[2.22, 0, 0], [0, 3.23, 0], [0, 0, 2.72]]}, {"site": "Au", "mean": 0.43, "tensor": [[0.77, 0, -0.35], [0, -0.04, 0], [-0.47, 0, 0.57]]}, {"site": "Sn", "mean": 2.89, "tensor": [[3.7, 0, 0], [0, 2.89, 0], [0, 0, 2.1]]}, {"site": "Se", "mean": -1.62, "tensor": [[-1.86, 0.32, -0.58], [-0.15, -1.51, 0], [-0.17, 0.1, -1.49]]}], "infrared_active_frequencies_cm-1": [28, 32, 52, 52, 57, 63, 89, 97, 103, 108, 138, 192, 214, 223, 230, 230, 235], "permittivity_that_each_adds": [3.47, 1.22, 0.0, 0.06, 0.11, 0.03, 0.01, 0.0, 0.46, 0.45, 0.85, 0.01, 0.4, 0.17, 0.02, 0.06, 0.1], "other_optical_frequencies_cm-1": [68, 110, 181, 184], "highest_polar_longitudinal_frequency_cm-1": 242}, "structure": {"cell": {"a": 6.806, "b": 7.849, "c": 8.288}, "sites": [["Sr", "2a", 0, 0, 0], ["Au", "4h", 0.5, 0.3105, 0], ["Sn", "2d", 0, 0.5, 0], ["Se", "8k", 0.2136, 0.3077, 0.1776]], "relaxed_in": "r²SCAN+rVV10", "starting_structure": "a calculated one, made by putting other elements into a structure from the Materials Project or the Crystallography Open Database and relaxing it with the learned potential PET-OMat"}, "ground_state": {"method": "r²SCAN+rVV10", "program": "dft", "energy_above_hull_meV_per_atom": 54, "magnetic_order": "none"}, "notes_on_the_results": {"notes": ["The least direct gap is only 1.00 eV in r²SCAN+rVV10, whose gaps are usually too narrow, so the electronic permittivity and the figures that grow with it may be too large. In our tests r²SCAN's ε∞ was 7% above measurement in GaAs, but 29% in Cu₂O, whose band edge has d states.", "Of the 7.45 that the ions add to the mean permittivity, 3.47 comes from the vibration at 28 cm⁻¹ (kinetic energy 63% Sr, 23% Se and 14% Au), 1.22 from that at 32 cm⁻¹ (61% Sr and 29% Se) and 0.85 from that at 138 cm⁻¹ (51% Sr and 47% Se). The polar vibrations' mean frequency, weighted by what each adds and taken over inverse squares, is 36 cm⁻¹.", "The lowest optical vibration's kinetic energy is 63% Sr, 23% Se and 14% Au, and the highest one's 55% Se and 44% Sn.", "The remaining notes are on the crystal's structure and ground state.", "At its size, the gap in r²SCAN+rVV10 is typically 20 to 40% too narrow, by our tests, and can be under half the real one."]}, "run_times": {"this_property": ["r²SCAN+rVV10 finite-difference Γ-point phonons with their ground state, 2 runs (8 atoms): 74 s (108 k-points) and 3.5 min (384 k-points) on 16 vCPUs (AMD EPYC).", "r²SCAN DFPT permittivity and Born charges with their ground state (8 atoms, 108 k-points, further k-points of its own for the field's response): 51 s on 16 vCPUs (AMD EPYC).", "Together these used 89 vCPU-minutes."]}}